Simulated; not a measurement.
{"formula": "Ba6Pt2As", "space_group": "C2/m", "property": "one free layer's structure and bands, and the energy to peel it off the crystal", "method": {"name": "r²SCAN+rVV10", "program": "dft", "known_error": "In our tests its exfoliation energies lay within the wide scatter of measurements for three crystals and 35% under the one measurement for a fourth, and of gapless layers only graphene has been compared, whose work function it put 0.3 eV too low."}, "notes": ["The layer's values leave out spin–orbit coupling.", "The layer was relaxed with about 14 Å of vacuum between its images, keeping its symmetry, and wasn't tested for distortions or unstable vibrations. Its cell is converged to about 0.3% by its stress, with any steps made between relaxations in fixed cells.", "The space group and the ground state are the bulk crystal's, as are the sizes of the errors in the later notes, though their warnings about the method hold for the layer too."], "caution": "Some of these results are doubtful; see the notes after them.", "structure": {"free_layer": {"layer_group_in_its_standard_setting": "c2/m11", "cell": {"a": 4.65, "b": 12.329, "gamma": 100.87}, "columns": ["element", "x", "y", "height_Å"], "atoms": [["Ba", 0.5609, 0.1218, -1.67], ["Ba", 0.2241, 0.4482, -1.629], ["Ba", 0.8842, 0.7684, -1.618], ["Ba", 0.1158, 0.2316, 1.618], ["Ba", 0.7759, 0.5518, 1.629], ["Ba", 0.4391, 0.8782, 1.67], ["Pt", 0.6681, 0.3363, -0.028], ["Pt", 0.3319, 0.6637, 0.028], ["As", 0.0, 0.0, 0.0]], "relaxed_in": "r²SCAN+rVV10"}, "bulk_crystal": {"cell": {"a": 20.16, "b": 4.617, "c": 9.291, "beta": 103.25}, "sites": [["Ba", "4i", 0.1634, 0, 0.1066], ["Ba", "4i", 0.1745, 0, 0.5699], ["Ba", "4i", 0.4913, 0, 0.7558], ["Pt", "4i", 0.3324, 0, 0.6611], ["As", "2a", 0, 0, 0]], "relaxed_in": "r²SCAN+rVV10", "starting_structure": "a calculated one from the Alexandria database"}}, "values": {"exfoliation_energy_meV_per_Å2": 31.8, "exfoliation_energy_meV_per_atom": 196, "layer_band_gap_eV": 0.0, "layer_states_at_fermi_level_per_eV_per_atom": 0.44, "layer_work_function_eV": 2.61, "layer_magnetic_order": null, "layer_thickness_between_outermost_nuclei_Å": 3.34, "layer_strain_when_freed_percent": {"least": 0.6, "greatest": 0.7}, "layer_spacing_in_the_crystal_Å": 7.57, "shortest_contact_between_layers_Å": 4.85}, "ground_state": {"method": "r²SCAN+rVV10", "program": "dft", "energy_above_hull_meV_per_atom": 46, "magnetic_order": "ferromagnetic", "kind_of_order_is_decided_in_this_method": false}, "notes_on_the_results": {"notes": ["Those differ slightly, which adds to the error of any difference between the runs, and can by itself fail a check.", "The crystal's moments died in the free layer, and its values are without them. But its runs passed through a lower state on the way, so it may well be magnetic, and no order is given.", "The shortest contact between the crystal's layers is Ba–Ba, which may be partly a chemical bond, unlike those in the van der Waals crystals of our tests.", "The remaining notes are on the crystal's structure and ground state.", "The magnetic order is undecided, since no order with opposed spins was tried. DFT often gives a metal weak moments that the real one lacks, so this one's may not be real."]}, "run_times": {"this_property": ["r²SCAN+rVV10 single point, 9 runs (9 atoms, 540 k-points, spin-polarised): 2.1 to 5.1 min each on 16 vCPUs (AMD EPYC), summing to 26 min.", "r²SCAN+rVV10 single point, 4 runs (9 atoms, 60 k-points, cell with vacuum): from 35 s to 3.7 min (spin-polarised) on 16 vCPUs (AMD EPYC), summing to 9.2 min.", "r²SCAN+rVV10 relaxation in a fixed cell, 4 runs (9 atoms, 60 k-points, cell with vacuum): from 88 s (4 steps) to 2.4 min (5 steps) on 16 vCPUs (AMD EPYC), summing to 7.5 min.", "r²SCAN+rVV10 single point with band energies (9 atoms, 60 k-points, bands at 88 k-points, cell with vacuum): 56 s on 16 vCPUs (AMD EPYC).", "Together these used 11 vCPU-hours."]}}